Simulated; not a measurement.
{"material": "ZnO with Cd on 25% of the cation sites, as a (0001) film at -1% biaxial strain", "series": ["ZnO with 12 X on cation sites, in a cell of 48 formula units, as a film at -1% strain: the element X changes", "ZnO with n Cd on cation sites, in a cell of 48 formula units, as a film at -1% strain: the number n changes", "ZnO with 12 Cd on cation sites, in a cell of 48 formula units, as a film: the strain changes"], "method": "Plane-wave PAW DFT in our DFT code, with static nuclei, in a neutral periodic cell of 48 formula units, Zn36Cd12O48. Structures were searched with the learned potential PET-MAD, which also proposed the steps, and relaxed on r²SCAN+rVV10's forces at the k-point (¼, ¼, ¼). Values in r²SCAN, PBEsol and LDA are each relaxed again in that functional, on its own lattice, and HSE06's are single points on the r²SCAN+rVV10 structures. Energies, gaps and charges are taken on four k-points that include Γ, after a search for lower electronic states, which also tries spin in the main method, and in the others if the gap is narrow. A gap is between the last filled and the first empty level there, a defect's included. The smooth cutoff is centred at 570 eV, or 510 eV in HSE06. The film is a bulk cell with no surfaces, whose plane is held at this strain from the same composition's stress-free wurtzite phase (positive is tensile). Its height is free. The cations are in one fixed quasi-random arrangement. Coordinations are Hoppe's effective ones, with their weighted bond lengths. The layered structure is the wurtzite's own cell, relaxed with each column's mean buckling held at zero, so it needn't be a minimum. Two cells' levels are lined up by the mean electrostatic potential at their O atoms. There is no vibrational, surface or interface energy.", "known_errors": ["The checks against measurements give mean differences, for r²SCAN+rVV10 unless another method is named. Our marks were set beforehand. A value's is in brackets, and changes between compositions or stresses have to be within 50% of their size, with 80% going the right way.", "The lattice constant a, against AlScN and GaScN films: 0.8% off on 13 values (mark 1%); the changes are 31% off; 9 of 9 go the right way. This met our marks.", "The ratio c/a, against AlScN, AlBN, GaScN and ZnMgO films: 0.9% off on 20 values (mark 1.5%); the changes are 33% off; 12 of 12 go the right way. This met our marks.", "The HSE06 gap, against AlScN, AlBN, AlYN and ZnMgO films: 12% off on 13 values (mark 10%); the changes are 39% off; 7 of 8 go the right way. This missed our marks.", "The dopant's share past which rock salt is lower than wurtzite, against where it first appears in films: 33% off on 4 values (mark 25%). This missed our marks. It's 49% against 35 to 40% in AlScN, 37% against 58% in ZnMgO, and 19% against 30% in AlCrN.", "Other dopants weren't checked, nor the effects of vacancies or strain.", "VASP's r²SCAN+rVV10 differs by 1% on 7 energies (of 339 meV per formula unit on average).", "In undoped crystals, on 33 energies (of 350 meV per formula unit on average), the differences from the RPA are 3% for r²SCAN+rVV10, 5% for r²SCAN, 9% for PBEsol, 6% for LDA and 4% for HSE06.", "A doped cell's stress-free phases are searched twice, the second time harder. So a lower form may remain.", "Another quasi-random arrangement of the dopants changed 36 energies between phases by 5% on average, and 27 meV per formula unit at most."], "changes": {"from": "ZnO with Cd on 25% of the cation sites, as a (0001) film at 0% biaxial strain", "the wurtzite phase's gap, in eV": {"r²SCAN+rVV10": -0.02, "r²SCAN": -0.02, "PBEsol": -0.02, "LDA": -0.02, "HSE06": -0.01, "methods_agree_on_the_sign": "too close to tell"}, "the wurtzite phase's last filled and first empty levels, in eV": {"HSE06": [0.04, 0.02]}}, "phases": {"wurtzite": {"search": "PET-MAD relaxed 17 starts, of which 17 kept this phase, and r²SCAN+rVV10 refined 1.", "r²SCAN+rVV10": {"a_A": 3.286, "c_A": 5.367, "c_over_a": 1.633, "mean_u": 0.3763, "least_and_most_buckling_of_a_column_A": [0.48, 0.74], "volume_per_cation_site_A3": 25.1, "by_element": {"Zn": {"coordination": 4.0, "bond_A": 1.967, "bader_charge_e": 1.29}, "Cd": {"coordination": 4.0, "bond_A": 2.17, "bader_charge_e": 1.21}, "O": {"coordination": 3.8, "bond_A": 1.998, "bader_charge_e": -1.27}}, "mean_stress_in_the_plane_GPa": -1.7}, "r²SCAN": {"a_A": 3.297, "c_A": 5.383}, "PBEsol": {"a_A": 3.287, "c_A": 5.385}, "LDA": {"a_A": 3.245, "c_A": 5.323}, "gap_eV": {"r²SCAN+rVV10": 0.74, "r²SCAN": 0.79, "PBEsol": 0.29, "LDA": 0.34, "HSE06": 1.99}}, "layered hexagonal (held flat)": {"not_found": "In r²SCAN+rVV10 it distorted past our own limit of 0.40 Å rms. It ended 0.86 Å rms from that lattice's sites. That end lies at +230.7 meV per formula unit from the wurtzite phase."}}, "r²SCAN+rVV10_structure_of_the_wurtzite_phase": {"cell_A": [[9.859, 0.0, 0.0], [0.0, 11.384, 0.0], [0.0, 0.0, 10.733]], "fractional_positions": {"Zn": "0.9974 0.0056 0.9978; 0.1575 0.2525 0.0039; 0.9980 0.1638 0.2494; 0.1609 0.4136 0.2450; 0.9921 0.0036 0.5004; 0.1530 0.2538 0.4978; 0.9944 0.1671 0.7512; 0.1547 0.4137 0.7561; 0.9971 0.4975 0.9960; 0.9999 0.6688 0.2544; 0.1581 0.9229 0.2552; 0.9954 0.5011 0.5052; 0.1559 0.7530 0.4992; 0.9917 0.6641 0.7434; 0.1564 0.9185 0.7442; 0.3261 0.1751 0.2574; 0.5039 0.4119 0.2525; 0.5082 0.2489 0.4904; 0.3290 0.4938 0.0052; 0.5052 0.7451 0.9930; 0.5040 0.9230 0.2561; 0.5077 0.7513 0.5057; 0.5075 0.9152 0.7434; 0.8361 0.2504 0.9954; 0.6734 0.1623 0.2592; 0.6755 0.9977 0.5003; 0.8349 0.2488 0.5046; 0.6751 0.1613 0.7404; 0.8376 0.4149 0.7512; 0.6712 0.5039 0.9950; 0.8368 0.7491 0.9955; 0.8416 0.9179 0.2519; 0.6737 0.5017 0.5067; 0.8353 0.7514 0.5013; 0.6772 0.6704 0.7515; 0.8391 0.9160 0.7455", "Cd": "0.1535 0.7497 0.9994; 0.3330 0.9955 0.0120; 0.5085 0.2518 0.0115; 0.3332 0.0007 0.4906; 0.3271 0.1653 0.7454; 0.5062 0.4133 0.7474; 0.3369 0.6668 0.2489; 0.3282 0.4949 0.4921; 0.3296 0.6720 0.7497; 0.6735 0.9948 0.0014; 0.8385 0.4135 0.2510; 0.6703 0.6722 0.2490", "O": "0.9998 0.0032 0.1827; 0.1605 0.2483 0.1889; 0.9944 0.1654 0.4338; 0.1430 0.4126 0.4269; 0.9965 0.0066 0.6836; 0.1463 0.2562 0.6809; 0.9992 0.1688 0.9355; 0.1631 0.4158 0.9410; 0.0127 0.5111 0.1788; 0.1553 0.7611 0.2008; 0.9954 0.6632 0.4384; 0.1458 0.9144 0.4370; 0.9981 0.4999 0.6884; 0.1456 0.7563 0.6832; 0.9831 0.6538 0.9252; 0.1529 0.9259 0.9258; 0.3312 0.0051 0.2179; 0.5034 0.2427 0.2139; 0.3278 0.1879 0.4417; 0.5194 0.4147 0.4365; 0.3329 0.9807 0.6932; 0.5147 0.2371 0.6727; 0.3210 0.1759 0.9473; 0.5008 0.4308 0.9475; 0.3338 0.4823 0.1917; 0.5012 0.7711 0.1740; 0.3328 0.6842 0.4542; 0.5188 0.9107 0.4377; 0.3155 0.4897 0.6932; 0.5174 0.7513 0.6875; 0.3403 0.6582 0.9547; 0.5001 0.9041 0.9250; 0.6726 0.9990 0.2034; 0.8323 0.2346 0.1790; 0.6743 0.1627 0.4423; 0.8336 0.4138 0.4527; 0.6733 0.9964 0.6855; 0.8348 0.2522 0.6880; 0.6805 0.1702 0.9224; 0.8326 0.4147 0.9380; 0.6562 0.4944 0.1774; 0.8504 0.7594 0.1788; 0.6704 0.6655 0.4507; 0.8360 0.9135 0.4361; 0.6854 0.5089 0.6893; 0.8351 0.7541 0.6841; 0.6723 0.6679 0.9371; 0.8516 0.9082 0.9279"}}, "run_times": ["one phase's search with PET-MAD, and its r²SCAN+rVV10 relaxations in our DFT code, 2 runs (96 atoms): 112 to 155 s each on 4 vCPUs (AMD EPYC).", "one phase's r²SCAN+rVV10 relaxations in our DFT code as a clamped film, with starts and steps from PET-MAD (96 atoms): 208 s on 8 vCPUs (Intel Xeon).", "one route's r²SCAN+rVV10 relaxations and elastic bands in our DFT code, with starts and steps from PET-MAD (96 atoms): 1,827 s on 8 vCPUs (AMD EPYC 9755).", "r²SCAN+rVV10 single points in our DFT code, with a search for lower electronic states and Bader charges (96 atoms): 610 s on 8 vCPUs (AMD EPYC 9755).", "the phases, bands and saddle relaxed again in r²SCAN, in our DFT code, with steps from PET-MAD (96 atoms): 588 s on 8 vCPUs (AMD EPYC 9755).", "r²SCAN single points in our DFT code, with a search for lower electronic states (96 atoms): 104 s on 8 vCPUs (AMD EPYC 9755).", "the phases, bands and saddle relaxed again in PBEsol, in our DFT code, with steps from PET-MAD (96 atoms): 756 s on 8 vCPUs (AMD EPYC 9755).", "PBEsol single points in our DFT code, with a search for lower electronic states (96 atoms): 482 s on 8 vCPUs (AMD EPYC 9755).", "the phases, bands and saddle relaxed again in LDA, in our DFT code, with steps from PET-MAD (96 atoms): 603 s on 8 vCPUs (AMD EPYC 9755).", "LDA single points in our DFT code, with a search for lower electronic states (96 atoms): 341 s on 8 vCPUs (AMD EPYC 9755).", "HSE06 single points in our DFT code, with a search for lower electronic states (96 atoms): 61 s on one H100."]}